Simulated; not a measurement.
{"formula": "FeOTe", "space_group": "Pmma", "property": "Bader charges", "method": {"name": "r²SCAN+rVV10, with Bader's analysis of the density", "program": "our DFT code", "known_error": "In our tests on over 100 crystals, our DFT code's and VASP's mean charges of an element differed by 0.01 e in the median, and by about 0.3 e at most, in perchlorates, where our DFT code's match a calculation with all the electrons."}, "notes": ["A Bader charge is not an oxidation state: in a salt it's usually smaller, and in an alloy it also counts how the atoms share the space.", "Our own script averages the atoms' charges, and gives any maximum of the density on a bond between two like atoms of a non-metal or metalloid to those atoms.", "Electrons between the atoms, as in an electride, count as an atom's unless the density has a maximum there.", "The values leave out spin–orbit coupling.", "The remaining notes are on the crystal's structure and ground state.", "Without a U, r²SCAN+rVV10 can turn an insulating oxide or halide with moments into a metal.", "r²SCAN+rVV10 can give a metal moments that are too large, or that the real one lacks, and can choose the wrong order."], "caution": "The crystal's structure or ground state is in some doubt; see the notes after the results.", "structure": {"cell": {"a": 4.43, "b": 5.801, "c": 3.903}, "sites": [["Fe", "2e", 0.25, 0, 0.2468], ["O", "2e", 0.25, 0, 0.7473], ["Te", "2f", 0.25, 0.5, 0.2502]], "relaxed_in": "r²SCAN+rVV10", "starting_structure": "a calculated one from the Alexandria database"}, "values": {"mean_charges_e": {"Fe": 1.42, "O": -1.29, "Te": -0.13}, "mean_basin_volumes_Å3": {"Fe": 10.1, "O": 12.8, "Te": 27.3}}, "ground_state": {"method": "r²SCAN+rVV10", "program": "our DFT code", "energy_above_hull_meV_per_atom": 216, "magnetic_order": "antiferromagnetic"}, "notes_on_the_results": {"notes": ["The remaining notes are on the crystal's structure and ground state.", "The crystal's structure is within 0.1 Å of space group Cmmm.", "The crystal's relaxation began in space group P4/mmm with 3 atoms in the primitive cell, and didn't keep that symmetry.", "Another structure of this formula, one from Alexandria in space group Pm, lies 72 meV per atom below the crystal.", "Against the structure on which the magnetic orders were first compared, the lowest one's relaxation strains the crystal by up to 6.8%."]}, "run_times": {"this_property": ["Our DFT code, r²SCAN+rVV10 single point with Bader charges (12 atoms, 1,024 k-points, spin-polarised): 61 s on 16 vCPUs (AMD EPYC)."]}}